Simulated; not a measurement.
{"title": "Selective deposition: the packing of a layer of Si(nPr)(OMe)₃ [trimethoxy(propyl)silane] on bare W(110)", "series": [{"series": "Selective deposition: a layer of Si(nPr)(OMe)₃ [trimethoxy(propyl)silane] on each surface", "what_changes": "the surface"}, {"series": "Selective deposition: a layer of each inhibitor on bare W(110)", "what_changes": "the inhibitor"}], "layer": "a layer of SiC₅H₁₃O₂ and CH₂O from Si(nPr)(OMe)₃, held by Si–W and O–W bonds", "equation": "Si(nPr)(OMe)₃ → SiC₅H₁₃O₂* + CH₂O* + ½ H₂", "notation": "A star marks what is bound to the surface. The bonds to the face that are named or listed are only those of each molecule's largest fragment.", "method": {"slab": "The slab was cut from the bulk crystal, with 4 atomic layers. The lowest 2 are held at the bulk's places. Its pattern was then repeated in a wider cell. For this record DFT relaxed all but the 42 held atoms of the slab's 84 (W₈₄), in a periodic cell of 12.94 by 12.94 Å at 118° (1.48 nm²) that is 25 Å high.", "dft": "Plane-wave PAW DFT, with a cutoff of 540 eV (around which the plane waves fade out), a 2×2 mesh of k-points shifted from Γ by 0.5 and 0.5 of a step, Gaussian smearing of 0.2 eV and a dipole correction. Each gas is one molecule in a box, at the same cutoff. Structures were converged on r²SCAN+rVV10's own forces, nearly always to 0.04 eV/Å, and to 0.1 unless a doubt says otherwise, by our optimiser, in which a learned potential only chooses the next point. Each energy is then a single point with a search for lower electronic states, magnetic ones included. The values in optB88-vdW, rev-vdW-DF2 and RPBE are such single points on r²SCAN+rVV10's structures, and not those methods' own minima or saddles. RPBE has no dispersion term, so can put a state that dispersion binds, as it does a large adsorbed molecule, far too high.", "form": "Its form is the product of a first reaction on the clean face: scission of one of its C–H bonds. Our rule on r²SCAN+rVV10's rates picked it as the likeliest to last, of the forms that were calculated. The hydrogen that it leaves on the face is taken to go as H₂, with no barrier calculated. The fragment may well go on to lose more, which this layer leaves out.", "search": "Molecules were added one at a time, from 405 starts in all, which the potential PET-MAD (PET-MAD-S 1.6, learned from r²SCAN without spin), with D3(BJ) added, relaxed and ranked. The molecules could change their sites, and evenly spaced starts were tried too. The best were also annealed from 450 K with a second learned potential. At each listed coverage DFT took a few steps from the best few of each search, and relaxed the lowest. A lower packing may exist.", "lower_forms": "In r²SCAN+rVV10, the search for a precursor's reactions on this layer found the layer with a hole 0.26 eV lower. In r²SCAN+rVV10, the search for a molecule's loss from this layer found the cell with 3 molecules 0.21 eV lower. DFT relaxed each such form, in which molecules or protons have moved. The energies below are the lowest forms', but the structures, their other properties and the run times are the first search's. RPBE wasn't run on all those forms, so some energies lack it."}, "known_errors": ["This method's transition states missed our check against measurements: r²SCAN+rVV10 put 18 of 19, mostly of small molecules on silicon and metals, lower against the gas than experiments do, and was off by 0.38 eV on average (76% of their mean size, or 3.7 decades in a rate at 250 °C), and rev-vdW-DF2 by 0.30 eV (59%). A second check judged r²SCAN+rVV10's mean errors by pass marks that we fixed beforehand. Its measurements are mostly of small molecules, and its desorptions mostly of weakly bound ones, near 200 K. The 55 free-energy barriers to desorption from metals were 22% off, mostly too high, which passes, but is no better than guessing one value for all (rev-vdW-DF2 was 30% off, mostly too low, and misses). Without Au and Ag r²SCAN+rVV10's error is 32%, which would miss. The 31 on bare oxides and graphite were 18% off, which passes (rev-vdW-DF2 was 29% off, and misses). The 20 prefactors of desorption were 1.5 decades off, mostly too high, which only just passes, but is no better than guessing one value for all. The 16 free-energy barriers to a first reaction on metals were 26% off, mostly too low, which misses (rev-vdW-DF2 was 26% off, mostly too low, and misses). The 14 free-energy barriers to a layer's decomposition on metals were 51% off, mostly too high, which misses, and is no better than guessing one value for all (rev-vdW-DF2 was 50% off, and misses). The worst was four times too high, in a perfect layer that left its fragments no free site, and 3 more layers gave no value. The 10 chances that a precursor reacts at a collision were 4.2 decades off, too high in 8, which misses, and is no better than guessing one value for all (rev-vdW-DF2 was 4.0 decades off, too high in 8, and misses). About half of those references are our estimates from the dose that saturates a face, whereas the calculation is for its best site. The 12 chances that H₂ or CH₄ reacts at a collision with a metal were 1.6 decades off, too high in 12, which passes (rev-vdW-DF2 was 1.0 decades off, too high in 10, and passes). The 43 full layers' densities were 27% off, which misses. On metals the outcome was right for 42 of 43 molecules that react on heating, and 18 of 27 that leave whole, which misses. Another 5 of its slowest cases hadn't ended. No rate was checked for a precursor of Mo, Ru or Hf, on a native oxide, or for any precursor on a layer.", "Of 30 random early layers that were searched again, twice as hard and from another seed, 28 (nine on conductors) were compared in r²SCAN+rVV10, as the other two had since been given another form. The full layer's count changed in 10 (36%), by one molecule in seven and by two in three, so its density is rough. At the same coverage the mean energy of adding moved by 0.05 eV on average (4% of its mean size), either way. The first molecule's moved by over 0.1 eV in five, and by 0.69 eV (32%) at most.", "Every molecule takes one form, that of the first on the clean face, and counts only if it lies about as close to the face as that. Later reactions, such as further bonds to the face or cross-links, are left out, as are the barriers to adding each molecule. The cell holds a whole number of molecules, so the density comes in steps of 0.67 per nm². A real layer has disorder and gaps that so small a cell can't show.", "Energies are electronic ones, extrapolated to no smearing, with no zero-point, thermal or entropy terms and no spin–orbit coupling. They hold for this slab and coverage, and the slab's size wasn't varied for this case.", "These are calculated steps on ideal slabs, and no forecast of whether or where a film grows, even where the methods agree. A rule that we built on such steps called 22 of 50 published cases of selective deposition rightly (44%), where always saying “no selectivity” gets 25."], "doubts": ["Some of these results are doubtful; see the notes after them."], "coverages": {"about": "An energy of adding is the equation's, for each molecule that was added since the row before, and is negative where that is favourable. Heights are those of each molecule's top atom above the clean face's four highest heavy atoms. The hidden share and the widest opening (a circle's diameter) are of the molecules' van der Waals spheres, seen from straight above. The spacing is the mean distance to the nearest molecule's foot. Charges are Bader's, for each molecule's largest fragment. All but the energies are r²SCAN+rVV10's.", "in_order": [{"molecules": 0, "per_nm2": 0.0, "dipole_e_Å": 0.07, "work_function_eV": 4.96}, {"molecules": 1, "per_nm2": 0.7, "energy_of_adding_eV": {"r²SCAN+rVV10": -2.94, "rev-vdW-DF2": -2.58, "optB88-vdW": -2.53, "RPBE": -0.47}, "bonds_to_the_face": {"Si–W": {"for_each_molecule": 1.0, "mean_Å": 2.49}, "O–W": {"for_each_molecule": 2.0, "mean_Å": 2.19}}, "heights_Å": [4.9], "spacing_Å": 12.9, "hidden_share": 0.41, "widest_opening_Å": 6.6, "charge_e": -0.38, "dipole_e_Å": 1.03, "work_function_eV": 3.78}, {"molecules": 2, "per_nm2": 1.3, "bonds_to_the_face": {"Si–W": {"for_each_molecule": 1.0, "mean_Å": 2.49}, "O–W": {"for_each_molecule": 2.0, "mean_Å": 2.21}}, "heights_Å": [5.2, 6.0], "spacing_Å": 4.8, "hidden_share": 0.75, "widest_opening_Å": 4.4, "charge_e": -0.45, "dipole_e_Å": 1.5, "work_function_eV": 3.2}, {"molecules": 3, "per_nm2": 2.0, "is": "the full layer", "energy_of_adding": "In r²SCAN+rVV10 it's -1.34 eV between the first search's packings, and -1.55 between the lowest forms found. What lowered one of the two cells may lower the other too, so it probably lies between those.", "bonds_to_the_face": {"Si–W": {"for_each_molecule": 1.0, "mean_Å": 2.51}, "O–W": {"for_each_molecule": 2.0, "mean_Å": 2.21}}, "heights_Å": [5.7, 6.5, 6.6], "spacing_Å": 5.7, "hidden_share": 0.98, "widest_opening_Å": 0.8, "charge_e": -0.49, "dipole_e_Å": 1.77, "work_function_eV": 2.89}, {"molecules": 4, "per_nm2": 2.7, "is": "one more than the full layer", "energy_of_adding": "In r²SCAN+rVV10 it's +1.09 eV between the first search's packings, and +1.30 between the lowest forms found. What lowered one of the two cells may lower the other too, so it probably lies between those.", "bonds_to_the_face": {"Si–W": {"for_each_molecule": 1.0, "mean_Å": 2.55}, "O–W": {"for_each_molecule": 1.2, "mean_Å": 2.23}}, "heights_Å": [6.5, 6.5, 6.7, 6.9], "spacing_Å": 5.4, "hidden_share": 1.0, "widest_opening_Å": 0.0, "charge_e": -0.38, "dipole_e_Å": 1.57, "work_function_eV": 3.13}]}, "full_layer": {"criterion": "By our own criterion the layer is full once further molecules would each gain over 1.8 eV less than the first, on average. That is, roughly and within bounds of our own, how much more weakly a molecule could bind and still be taken up and stay at 200 °C.", "molecules": 3, "per_nm2": 2.0, "count_by_each_method_among_the_listed_coverages": {"r²SCAN+rVV10": 3, "rev-vdW-DF2": 3, "optB88-vdW": 3, "RPBE": 2}}, "values": [{"quantity": "the energy of adding the first molecule", "eV": {"r²SCAN+rVV10": -2.94, "rev-vdW-DF2": -2.58, "optB88-vdW": -2.53, "RPBE": -0.47}, "agreement": "The slab's 3 methods with dispersion agree on the sign, and span 0.41 eV, or 14% of r²SCAN+rVV10's value. RPBE, without dispersion, has the same sign as r²SCAN+rVV10."}, {"quantity": "the mean energy of adding a molecule, up to the full layer", "eV": {"r²SCAN+rVV10": -2.42, "rev-vdW-DF2": -2.06, "optB88-vdW": -2.05, "RPBE": 0.5}, "agreement": "The slab's 3 methods with dispersion agree on the sign, and span 0.37 eV, or 15% of r²SCAN+rVV10's value. RPBE, without dispersion, has the opposite sign to r²SCAN+rVV10."}], "notes": ["On a 3×3 mesh of k-points, r²SCAN+rVV10 moves the first molecule's energy by -0.11 eV (4%).", "On a 3×3 mesh of k-points, r²SCAN+rVV10 moves the full layer's mean energy by -0.03 eV (1%).", "optB88-vdW's values are less sure, since the program warned of the cell with 3 molecules and the cell with 4 molecules (density in vacuum).", "rev-vdW-DF2's values are less sure, since the program warned of the cell with 3 molecules and the cell with 4 molecules (density in vacuum).", "RPBE's values are less sure, since the program warned of the cell with 3 molecules and the cell with 4 molecules (density in vacuum)."], "structure": {"about": "The full layer as r²SCAN+rVV10 relaxed it, in Å, without the hydrogens on carbon. The vacuum lies along +z.", "cell_in_the_plane": [[12.94, 0.0], [-5.99, 11.47]], "molecules": ["Si 3.05 2.77 14.84; C 3.23 4.86 18.57; C 3.61 4.41 17.16; C 2.74 3.25 16.66; C 1.94 0.34 15.92; O 2.56 1.09 14.88; C 5.27 1.42 15.81; O 4.76 2.38 14.88; C -1.97 8.57 14.34; O -2.05 10.01 14.29", "Si 9.24 2.65 14.83; C 9.38 0.27 18.39; C 8.96 0.71 16.99; C 9.61 2.03 16.58; C 10.94 4.73 15.79; O 9.99 4.21 14.86; C 7.14 4.11 15.86; O 7.61 3.17 14.89; C -1.26 0.37 14.36; O -1.28 1.81 14.34", "Si 3.40 7.94 14.93; C 6.22 9.00 16.98; C 5.29 7.82 17.26; C 3.87 8.11 16.78; C 1.26 9.59 15.85; O 2.25 9.27 14.87; C 1.18 6.29 15.82; O 2.22 6.66 14.94; C -5.49 7.38 14.46; O -4.37 6.55 14.38"], "atoms_of_the_face_that_they_are_bonded_to": "W 2.32 3.81 12.69; W 2.12 6.51 12.74; W -0.55 8.14 12.58; W -0.79 10.93 12.66; W 5.00 2.17 12.70; W 4.57 7.69 12.71; W 1.92 9.32 12.70; W 7.50 3.29 12.66; W 7.32 6.03 12.70; W 4.47 10.41 12.70; W 10.20 1.62 12.74; W 10.09 4.41 12.65; W -3.05 7.17 12.72; W 7.18 8.74 12.62; W 0.03 -0.06 12.56; W -0.20 2.74 12.69; W -3.30 9.83 12.63; W 2.46 1.07 12.67"}, "notes_on_the_results": {"doubts": ["The program warned of the cell with 4 molecules (density in vacuum)."]}, "run_times": ["search for a layer's packing with the learned potential PET-MAD and D3(BJ), 5 runs (109 to 209 atoms): 280 to 1,293 s each on 32 vCPUs (AMD EPYC, Intel Xeon).", "r²SCAN+rVV10 relaxation, with the learned potential PET-MAD choosing the steps, 3 runs (84 to 134 atoms): 116 to 439 s each on 16 vCPUs (AMD EPYC).", "r²SCAN+rVV10 single point, with a search for lower electronic states, 9 runs (84 to 184 atoms): 897 to 2,151 s each on 16 vCPUs (AMD EPYC, Intel Xeon).", "anneals by molecular dynamics, and relaxations with a learned potential, and not DFT, 4 runs (109 to 184 atoms): 123 to 170 s each on one shared H100.", "r²SCAN+rVV10 start of a relaxation, with the learned potential PET-MAD choosing the steps, 20 runs (109 to 184 atoms): 130 to 476 s each on 16 vCPUs (AMD EPYC, Intel Xeon).", "r²SCAN+rVV10 relaxation of a molecule in the DFT code, with the learned potential PET-MAD choosing the steps, 2 runs (2 to 26 atoms): 11 to 137 s each on 8 vCPUs (AMD EPYC, Intel Xeon).", "r²SCAN+rVV10 single point of a molecule in the DFT code, with a search for lower electronic states, 2 runs (2 to 26 atoms): 20 to 79 s each on 8 vCPUs (AMD EPYC).", "search for a layer's weakest molecule with the learned potential PET-MAD and D3(BJ) (159 atoms): 114 s on 16 vCPUs (AMD EPYC).", "rev-vdW-DF2 single point, with a search for lower electronic states, 6 runs (84 to 184 atoms): 472 to 874 s each on 16 vCPUs (AMD EPYC, Intel Xeon).", "optB88-vdW single point, with a search for lower electronic states, 6 runs (84 to 184 atoms): 382 to 630 s each on 16 vCPUs (AMD EPYC).", "RPBE single point, with a search for lower electronic states, 6 runs (84 to 184 atoms): 356 to 852 s each on 16 vCPUs (AMD EPYC, Intel Xeon).", "rev-vdW-DF2 single point of a molecule in the DFT code, with a search for lower electronic states, 2 runs (2 to 26 atoms): 18 to 47 s each on 8 vCPUs (AMD EPYC).", "optB88-vdW single point of a molecule in the DFT code, with a search for lower electronic states, 2 runs (2 to 26 atoms): 16 to 48 s each on 8 vCPUs (AMD EPYC, Intel Xeon).", "RPBE single point of a molecule in the DFT code, with a search for lower electronic states, 2 runs (2 to 26 atoms): 9 to 44 s each on 8 vCPUs (AMD EPYC).", "r²SCAN+rVV10 single point, with a search for lower electronic states (159 atoms): 923 s on 32 vCPUs (Intel Xeon)."]}